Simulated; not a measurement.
{"formula": "NbS2Br2", "space_group": "C2/m", "property": "band gap", "method": {"name": "HSE06, without phonons or spin–orbit coupling, but for the values that name the coupling", "program": "dft", "known_error": "We have no test on such crystals, and in our tests on other compounds of early transition metals HSE06 was usually wider than the measured gap, mostly an edge of absorption, by 0.4 to 1.0 eV."}, "notes": ["HSE06's band edges were sought on its k-mesh, at points where the ground state's bands lie at or near their edges, and where its own levels pointed to a narrower gap. So a place that symmetry doesn't fix is usually taken from those bands, and is only rough.", "Coordinates of k are in the reciprocal axes of the conventional cell."], "values": {"band_gap_eV": 2.34, "gap_type": "indirect, but nearly direct", "valence_top_at": "near k = (0, 0.72, 0.5)", "conduction_bottom_at": "zone-boundary point k = (0, 1, 0.5)", "least_direct_gap_eV": 2.35, "least_direct_gap_at": "zone-boundary point k = (0, 1, 0.5)", "band_gap_with_spin_orbit_eV": 2.34}, "structure": {"cell": {"a": 6.593, "b": 11.357, "c": 6.918, "beta": 110.16}, "sites": [["Nb", "4g", 0, 0.1256, 0], ["S", "4i", 0.1419, 0, 0.3131], ["S", "4i", 0.3261, 0, 0.1338], ["Br", "8j", 0.2302, 0.2036, 0.7635]], "relaxed_in": "r²SCAN+rVV10", "starting_structure": "a calculated one from the Materials Project"}, "ground_state": {"method": "r²SCAN+rVV10", "program": "dft", "energy_above_hull_meV_per_atom": 0, "band_gap_eV": 1.61, "magnetic_order": "none"}, "notes_on_the_results": {"notes": ["At their nearest, the two edges' k-points lie 0.15 Å⁻¹ apart.", "Spin–orbit coupling doesn't change the gap in r²SCAN on this structure, and so is taken not to change HSE06's."]}, "run_times": {"this_property": ["HSE06 single point with band energies (10 atoms, 36 k-points, bands at 6 k-points): 16 s on 16 vCPUs (AMD EPYC).", "r²SCAN single point, 2 runs (10 atoms): 6 s (36 k-points) and 13 s (180 k-points) on 4 vCPUs (AMD EPYC).", "r²SCAN single point with band energies (10 atoms, 36 k-points, bands at 98 k-points): 8 s on 16 vCPUs (AMD EPYC).", "r²SCAN single point with band energies, 2 runs (10 atoms, 36 k-points): 9 s (bands at 32 k-points) and 10 s (bands at 37 k-points) on 4 vCPUs (AMD EPYC).", "r²SCAN+SOC single point with band energies (10 atoms, 36 k-points, with a search for the band edges over many further k-points): 12 s on 16 vCPUs (AMD EPYC).", "Together these used 12 vCPU-minutes.", "Of these, the runs added for a study of the band edges with spin–orbit coupling (methods run: r²SCAN, r²SCAN+SOC) used 7.9 vCPU-minutes.", "A calculation may also rest on runs that weren't added for it."]}}